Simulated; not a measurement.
{"material": "amorphous Ba₀.₈Ga₀.₂O₀.₉₄N₀.₁ on 4H-SiC", "family": "amorphous insulators on GaN and silicon carbide", "design": {"channel": "4H-SiC", "host": "Ba", "guest": "Ga", "share": 0.2, "nitrogen": 0.1}, "what": "one cell of amorphous Ba₀.₈Ga₀.₂O₀.₉₄N₀.₁", "formula": "Ba37Ga9N5O43", "method": "Quenched from the melt with the learned potential PET-MAD, which also gave the vibrations, and relaxed with its cell in r²SCAN (our DFT code). The gap with vibrations is from one snapshot, so its difference from the gap at rest is noisy. A gap is at Γ. It passes over one filled level for every 20 anions, and up to as many empty ones that are spread over fewer than ten atoms. The optical permittivity is from r²SCAN in VASP.", "check_against_measurements": {"summary": "Barriers for holes were compared with 18 photoemission values from three groups, mostly of simple oxides on GaN. A change of insulator within one group's values was 0.63 eV off, against 1.03 eV for predicting no change, but among the metal oxides alone it was hardly better than predicting no change. Barriers for electrons failed the same check (1.6 eV off, no better than no change), and oxynitrides, the interface's own dipole and the other properties are unchecked.", "properties": {"barrier for holes": {"bar": "missed, with an error in a change of 0.63 eV, where 0.5 was allowed and predicting no change gives 1.03", "least_change_taken_as_resolved": "0.65 eV"}}, "failed": {"barrier for electrons": "an error in a change of 1.63 eV, against a bar of 0.50 and 1.60 for predicting no change"}}, "known_limit": "Against 12 measured cases on GaN and SiC, ten of this method's conduction edges were within about 0.8 eV, as often high as low. MgO's was about 3 eV too low, and that of an oxide of Al and Ti 1.5 eV too high. So a change in the barrier for electrons between insulators was no better than predicting none.", "caveats": ["By our own rule, a cell is partly crystallised if its cations' strongest Bragg peak is over half a perfect crystal's. Glassy ones have 0.15 to 0.4 of it, and some lie between.", "The hybrid's gaps of these glasses can miss those of real films by about 2 eV either way. Silica's is 9.9 eV against a measured 8.9 (Afanas'ev and Stesmans, 2000), and MgO's barriers on GaN are 2.3 eV for holes and 0.1 for electrons, against a measured 1.2 and 2.8 (Supardan and colleagues, 2019)."], "quench_ps": 13.8, "partly_crystallised": false, "gap_ev": {"r2scan": 1.913, "hse06": 2.622, "dielectric_dependent_pbe0": 3.436, "dielectric_dependent_pbe0_with_vibrations": 3.208}, "cations": {"Ba": {"anions_around": 5.162, "median_bond_angstrom": 2.712}, "Ga": {"anions_around": 3.667, "median_bond_angstrom": 1.867}}, "largest_force_left_ev_angstrom": 0.155, "structure_from_learned_potential": {"lattice_angstrom": [[12.895, 0.0, 0.0], [0.0, 12.895, 0.0], [0.0, 0.0, 12.895]], "sites_fractional": [["Ba", 0.4597, 0.9869, 0.1165], ["O", 0.0733, 0.3025, 0.38], ["Ba", 0.392, 0.6245, 0.9961], ["Ba", 0.5518, 0.4168, 0.0586], ["O", 0.497, 0.266, 0.699], ["Ba", 0.1321, 0.6526, 0.8381], ["Ba", 0.118, 0.9371, 0.6181], ["O", 0.0847, 0.5646, 0.2611], ["Ga", 0.7566, 0.9617, 0.2274], ["Ba", 0.5439, 0.4472, 0.7958], ["Ga", 0.5982, 0.8661, 0.5589], ["O", 0.1073, 0.6852, 0.025], ["O", 0.0963, 0.4509, 0.808], ["Ba", 0.33, 0.1152, 0.5027], ["O", 0.3753, 0.4507, 0.8886], ["Ba", 0.6135, 0.8828, 0.8467], ["O", 0.8023, 0.6208, 0.7707], ["Ba", 0.988, 0.4895, 0.3993], ["O", 0.0977, 0.3046, 0.1342], ["N", 0.9101, 0.9879, 0.5805], ["O", 0.1876, 0.474, 0.4911], ["Ba", 0.4608, 0.3574, 0.5228], ["O", 0.8407, 0.282, 0.7484], ["Ba", 0.4462, 0.6628, 0.4891], ["Ba", 0.7519, 0.2098, 0.308], ["Ba", 0.2712, 0.4919, 0.2864], ["O", 0.6759, 0.0601, 0.8175], ["Ba", 0.7999, 0.7181, 0.3529], ["N", 0.8643, 0.8757, 0.2038], ["O", 0.6492, 0.6085, 0.3996], ["Ga", 0.791, 0.4593, 0.2135], ["Ba", 0.8858, 0.7667, 0.6558], ["O", 0.4612, 0.4876, 0.3636], ["O", 0.5143, 0.523, 0.6158], ["Ba", 0.7699, 0.5967, 0.9598], ["Ga", 0.784, 0.9651, 0.5169], ["N", 0.661, 0.4117, 0.2405], ["N", 0.2026, 0.2538, 0.5907], ["Ba", 0.2302, 0.8582, 0.0184], ["Ba", 0.0383, 0.7529, 0.1952], ["O", 0.9578, 0.151, 0.2583], ["Ga", 0.8095, 0.3105, 0.8908], ["Ba", 0.6533, 0.1469, 0.9925], ["O", 0.5628, 0.7911, 0.6737], ["O", 0.5823, 0.5833, 0.9597], ["Ba", 0.4194, 0.1365, 0.8327], ["O", 0.0707, 0.7646, 0.6875], ["O", 0.5749, 0.2221, 0.4251], ["Ba", 0.4573, 0.2628, 0.2586], ["O", 0.8633, 0.1885, 0.9543], ["O", 0.3792, 0.0694, 0.2929], ["O", 0.4969, 0.8599, 0.4604], ["Ba", 0.0284, 0.5025, 0.0843], ["O", 0.3706, 0.4462, 0.1323], ["O", 0.3032, 0.7344, 0.8606], ["O", 0.8881, 0.4265, 0.9261], ["O", 0.0623, 0.1226, 0.7331], ["Ba", 0.9205, 0.4706, 0.7242], ["O", 0.7323, 0.8209, 0.5147], ["Ba", 0.1944, 0.1289, 0.2528], ["O", 0.4551, 0.2079, 0.0509], ["N", 0.6605, 0.054, 0.1813], ["Ga", 0.5948, 0.5023, 0.3294], ["O", 0.6727, 0.3331, 0.9188], ["Ba", 0.8747, 0.0773, 0.7761], ["Ba", 0.9854, 0.9657, 0.3607], ["O", 0.4596, 0.9581, 0.9155], ["Ba", 0.6827, 0.6205, 0.6066], ["Ba", 0.048, 0.2785, 0.891], ["O", 0.2904, 0.7714, 0.5438], ["Ba", 0.6595, 0.1844, 0.6569], ["O", 0.7736, 0.0126, 0.3786], ["Ba", 0.2885, 0.8714, 0.3464], ["Ba", 0.1302, 0.6754, 0.5148], ["Ga", 0.0106, 0.2826, 0.2457], ["O", 0.2841, 0.0479, 0.6931], ["Ba", 0.5627, 0.0274, 0.3787], ["Ga", 0.1951, 0.3326, 0.4679], ["O", 0.3464, 0.8257, 0.1595], ["O", 0.0997, 0.8076, 0.378], ["O", 0.2394, 0.2374, 0.8289], ["O", 0.1178, 0.9742, 0.148], ["Ba", 0.9517, 0.0451, 0.0901], ["O", 0.8926, 0.3681, 0.2553], ["O", 0.8947, 0.6235, 0.5197], ["O", 0.3026, 0.2949, 0.3788], ["Ba", 0.2635, 0.4148, 0.7237], ["Ba", 0.3619, 0.8403, 0.716], ["Ba", 0.0171, 0.1749, 0.5324], ["O", 0.8473, 0.5768, 0.1703], ["Ga", 0.1979, 0.1659, 0.7107], ["O", 0.6487, 0.0023, 0.5709], ["O", 0.1573, 0.0523, 0.4397], ["Ba", 0.2944, 0.3214, 0.0132]]}, "structure_after_r2scan": {"lattice_angstrom": [[13.137, 1.371, 0.123], [1.371, 12.399, 0.674], [0.123, 0.674, 12.565]], "sites_fractional": [["Ba", 0.4859, 0.8673, 0.0699], ["O", 0.1203, 0.3355, 0.3597], ["Ba", 0.3448, 0.6141, 0.0137], ["Ba", 0.5712, 0.3692, 0.1053], ["O", 0.4621, 0.2841, 0.6889], ["Ba", 0.1336, 0.6326, 0.8569], ["Ba", 0.143, 0.8824, 0.6633], ["O", 0.1436, 0.5719, 0.106], ["Ga", 0.7233, 0.0614, 0.2892], ["Ba", 0.4999, 0.4358, 0.819], ["Ga", 0.6301, 0.9188, 0.5145], ["O", 0.0354, 0.8325, 0.9333], ["O", 0.0712, 0.4275, 0.8631], ["Ba", 0.3183, 0.0197, 0.516], ["O", 0.31, 0.4661, 0.8753], ["Ba", 0.6755, 0.8667, 0.7705], ["O", 0.7767, 0.6536, 0.7675], ["Ba", 0.0155, 0.5321, 0.4116], ["O", 0.0746, 0.2856, 0.1352], ["N", 0.9256, 0.9643, 0.6189], ["O", 0.2437, 0.4371, 0.4889], ["Ba", 0.4661, 0.451, 0.5284], ["O", 0.8373, 0.2883, 0.7643], ["Ba", 0.4633, 0.7999, 0.4146], ["Ba", 0.7613, 0.2977, 0.3592], ["Ba", 0.2668, 0.4511, 0.2621], ["O", 0.7108, 0.0338, 0.84], ["Ba", 0.7855, 0.7772, 0.3132], ["N", 0.8074, 0.9567, 0.2152], ["O", 0.6362, 0.6726, 0.3629], ["Ga", 0.7947, 0.5322, 0.211], ["Ba", 0.9118, 0.7341, 0.6363], ["O", 0.4417, 0.5925, 0.3239], ["O", 0.5149, 0.567, 0.6527], ["Ba", 0.6984, 0.6017, 0.9553], ["Ga", 0.8015, 0.9954, 0.549], ["N", 0.6715, 0.489, 0.2154], ["N", 0.1805, 0.2205, 0.5985], ["Ba", 0.2029, 0.9153, 0.9332], ["Ba", 0.0136, 0.7685, 0.1239], ["O", 0.9675, 0.1942, 0.3295], ["Ga", 0.7918, 0.2937, 0.9072], ["Ba", 0.6768, 0.0836, 0.0226], ["O", 0.5666, 0.8219, 0.5934], ["O", 0.5307, 0.5555, 0.9639], ["Ba", 0.4448, 0.0831, 0.8265], ["O", 0.1044, 0.6803, 0.6568], ["O", 0.6341, 0.3293, 0.5044], ["Ba", 0.4511, 0.124, 0.2255], ["O", 0.8717, 0.1616, 0.9716], ["O", 0.3487, 0.9521, 0.2846], ["O", 0.5558, 0.982, 0.3964], ["Ba", 0.9929, 0.4823, 0.0475], ["O", 0.3831, 0.3465, 0.1426], ["O", 0.265, 0.7482, 0.8448], ["O", 0.8318, 0.416, 0.9525], ["O", 0.0839, 0.0787, 0.7714], ["Ba", 0.9039, 0.4652, 0.7439], ["O", 0.772, 0.8567, 0.5003], ["Ba", 0.1835, 0.0994, 0.278], ["O", 0.4757, 0.072, 0.0304], ["N", 0.6337, 0.1912, 0.2456], ["Ga", 0.5779, 0.579, 0.2944], ["O", 0.6535, 0.2881, 0.9212], ["Ba", 0.913, 0.0051, 0.8307], ["Ba", 0.9906, 0.9284, 0.3889], ["O", 0.5211, 0.8639, 0.8769], ["Ba", 0.6829, 0.618, 0.5816], ["Ba", 0.0424, 0.2329, 0.9053], ["O", 0.3117, 0.7993, 0.5454], ["Ba", 0.6743, 0.2119, 0.7065], ["O", 0.7872, 0.0834, 0.4193], ["Ba", 0.2484, 0.8089, 0.2536], ["Ba", 0.2161, 0.6538, 0.5053], ["Ga", 0.0186, 0.3113, 0.2704], ["O", 0.3041, 0.9927, 0.7225], ["Ba", 0.5361, 0.1837, 0.4663], ["Ga", 0.2252, 0.2926, 0.474], ["O", 0.3212, 0.8045, 0.0778], ["O", 0.0627, 0.7231, 0.365], ["O", 0.2449, 0.1912, 0.8431], ["O", 0.091, 0.9527, 0.1936], ["Ba", 0.9292, 0.1018, 0.1565], ["O", 0.9124, 0.4388, 0.2675], ["O", 0.8837, 0.5664, 0.5462], ["O", 0.3336, 0.2141, 0.3971], ["Ba", 0.2483, 0.3757, 0.7117], ["Ba", 0.4254, 0.7618, 0.7343], ["Ba", 0.0055, 0.1599, 0.5483], ["O", 0.8384, 0.6466, 0.1418], ["Ga", 0.2058, 0.1245, 0.7263], ["O", 0.658, 0.0279, 0.5981], ["O", 0.1336, 0.0128, 0.4654], ["Ba", 0.2644, 0.3214, 0.0003]]}, "run_times": ["r²SCAN and HSE06 on the channel's crystal in our DFT code (8 atoms): 8 s on 16 vCPUs (Intel Xeon).", "melt, quench and vibrations of the glass with PET-MAD, 6 runs (94 atoms): 1,491 to 1,587 s each on 4 vCPUs (AMD EPYC).", "r²SCAN relaxation of the glass in our DFT code, 6 runs (94 atoms): 520 to 1,796 s each on 16 vCPUs (Intel Xeon).", "levels of the glass in our DFT code, once with HSE06 and twice with dielectric-dependent PBE0, 6 runs (94 atoms): 467 to 1,024 s each on 16 vCPUs (Intel Xeon).", "melt and quench of the insulator on the channel with PET-MAD, 10 runs (272 atoms): 1,124 to 1,626 s each on 16 vCPUs (AMD EPYC).", "r²SCAN relaxation of the stack in our DFT code, 10 runs (368 atoms): 373 to 960 s each on 16 vCPUs (Intel Xeon)."]}